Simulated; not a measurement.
{"formula": "Bi2W2O9", "space_group": "Pbcn", "property": "point defect", "of": {"defect": "Nb on W's site"}, "method": {"name": "DD-RSH-CAM supercell at one k-point, with the atoms held where r²SCAN left them after a search in PBEsol, and corrected for its size", "program": "VASP 6.6.1, with our DFT code for the band gap and the permittivities, and pydefect 0.10.1 for the correction", "known_error": "Four deep acceptors' levels were 0.4 to 1.2 eV deeper than measured."}, "notes": ["Charges from +3 to −1 were calculated, in a supercell of 208 atoms whose images lie 10.9 Å apart. There, at one mean-value k-point, away from Γ, VASP relaxed 15 defect structures with PBEsol, and then, with r²SCAN, the best at each charge that the defect held. A relaxation stops, often at its first step in the second functional, once it is predicted to gain under 4 meV more in the first or 8 meV in the second, and that gain is counted. One that runs out of steps may have up to 50 meV left. The size correction (after Kumagai and Oba) uses a static permittivity of 31 to 56 by axis.", "Where Nb has a partly filled d or f shell, its levels are less sure, since its structures and spins come from semilocal functionals, and a hybrid too can misplace such a shell.", "Only the nearest neighbours are listed, so longer bonds may be left out."], "caution": "Some of these results are doubtful; see the notes after them.", "structure": {"cell": {"a": 23.837, "b": 5.437, "c": 5.458}, "sites": [["Bi", "8d", 0.1963, 0.2282, 0.134], ["W", "8d", 0.0764, 0.2543, 0.6666], ["O", "4c", 0, 0.6911, 0.25], ["O", "8d", 0.0655, 0.0423, 0.4256], ["O", "8d", 0.0879, 0.4695, 0.9937], ["O", "8d", 0.1514, 0.1809, 0.7269], ["O", "8d", 0.2498, 0.0121, 0.414]], "relaxed_in": "r²SCAN", "starting_structure": "a measured one from the Crystallography Open Database"}, "values": {"host_band_gap_eV": 4.18, "stable_charges": null, "transition_levels": [{"charges": "+2/-1", "above_valence_band_eV": null, "below_conduction_band_eV": null}]}, "ground_state": {"method": "r²SCAN", "program": "our DFT code", "energy_above_hull_meV_per_atom": 0, "magnetic_order": "none"}, "notes_on_the_results": {"notes": ["VASP then ran DD-RSH-CAM on three of the defect's structures and on the perfect cell, with the atoms held. Those are the states that were stable in r²SCAN or might become so, with any other spin that lay lowest in PBEsol but that neither of the two could hold, and the hybrid hasn't tested any other charge. The valence-band top is the perfect cell's highest level, moved by r²SCAN's step from its k-point to the true top, and the gap of 4.2 eV is DD-RSH-CAM's by our DFT code. These values leave out spin–orbit coupling, which narrows the ground state's gap by 0.09 eV. DD-RSH-CAM's share of exact exchange falls from 100% at short range to 18% at long range, which is the inverse of the crystal's electronic permittivity, and is half way between at 0.4 Å. Where a band edge is made of d levels whose shell isn't full, DD-RSH-CAM's gap can be far too wide: by 1 to 3 eV in the monoxides from MnO to NiO (Liu et al., 2020, J. Phys.: Condens. Matter 32, 015502). In our tests it is 0.7 eV too wide in TiO₂, whose shell is empty, and in LiCoO₂, whose cobalt has no moment, it is 6.5 eV where HSE06 gives 4.2.", "The study in r²SCAN has these doubts. The closed shell at a charge of +1 came out unstable beside a stable open one, from whose structure it wasn't started. So a lower form or spin of it may have been missed, and its energy and levels aren't settled. A charge of 0 may be stable too, since there is only a bound on its energy. The hybrid ran only on its structures, so a level beside a charge of +1 isn't settled here either.", "As the Fermi level rises through the gap, the defect's charge seems to go from +2 to −1. (+2/−1) isn't settled: at a charge of 0, the search for a trapped hole found only one that has at most a quarter of its orbital on any one atom, and whose depth this method can't give. Such a carrier can still be a small polaron that one atom shares with its neighbours. By r²SCAN or r²SCAN+rVV10, with the self-interaction taken out, most that we examined had over two thirds of their orbital on seven atoms. Whatever that state's energy, the charges +1 and −1 cross 1.09 eV above the valence-band top and 3.10 eV below the conduction-band bottom, so the acceptor level is at least that deep. The charge of +2 may not be stable at all, since the state at a charge of 0 may lie lower.", "Counting from the valence-band top, the study from r²SCAN's energies, in HSE06's gap of 3.6 eV, has (+2/−1) unsettled at 0.55 eV. Not all of that study's levels are settled.", "At a charge of −1, it has 6 O at 1.84 to 2.23 Å, where W had 6 O at 1.77 to 2.16 Å. At a charge of +2, with one unpaired electron and 90% of the atoms' spin on two O, it has 6 O at 1.89 to 2.24 Å, where W had 5 O at 1.77 to 2.15 Å, and lies 0.6 Å off the site, and one O atom has moved 1.1 Å off its site, and two O have formed a bond of 1.35 Å.", "At a charge of +2, DD-RSH-CAM leaves a force of 1.6 eV/Å, net of any in the perfect cell, on an atom, so that state might gain up to some tenths of an eV by relaxing.", "These further numbers aren't settled. By DD-RSH-CAM's own states, at +2, +1 and −1, (+2/−1) lies 1.27 eV above the valence-band top.", "The remaining notes are on the crystal's structure and ground state.", "Without spin–orbit coupling, a wide gap in r²SCAN of an oxide of Bi is typically within about 10% of the measured edge of absorption."]}, "run_times": {"this_property": ["Our DFT code, r²SCAN DFPT permittivity and Born charges with their ground state (52 atoms, 24 k-points, further k-points of its own for the field's response): 84 s on 16 vCPUs (AMD EPYC).", "Our DFT code, RPA@r²SCAN dielectric matrix at one q-point with its ground state (52 atoms, 2 k-points, 2,951 empty bands, 100 eV screening cutoff): 6.0 min on 16 vCPUs (AMD EPYC).", "Our DFT code, DD-RSH-CAM single point (52 atoms, 18 k-points): 5.5 min on 32 vCPUs (AMD EPYC).", "Our DFT code, DD-RSH-CAM's screened stand-in single point with band energies (52 atoms, 18 k-points, bands at 4 k-points): 8.8 min on 32 vCPUs (AMD EPYC).", "Our DFT code, r²SCAN single point (52 atoms, 18 k-points): 34 s on 4 vCPUs (AMD EPYC).", "Our DFT code, HSE06 single point with band energies (52 atoms, 18 k-points, bands at 4 k-points): 5.3 min on 32 vCPUs (AMD EPYC).", "Our DFT code, r²SCAN single point with band energies (52 atoms, 30 k-points, bands at 4 k-points): 18 s on 16 vCPUs (AMD EPYC).", "Our DFT code, r²SCAN DFPT Γ-point phonons, permittivity and Born charges with their ground state (52 atoms, 24 k-points, further k-points of its own for the field's response): 6.8 min on 16 vCPUs (AMD EPYC).", "pydefect, finite-size charge corrections, 28 runs: 2 to 17 s each on 4 vCPUs, summing to 2.2 min.", "Its runs, timed or not, include those on the perfect crystal, and the semilocal search for the defect's structures."]}}